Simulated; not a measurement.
{"formula": "SrAgGa2Ge", "space_group": "Imm2", "property": "optical response and colour of a metal", "method": {"name": "r²SCAN", "program": "dft", "known_error": "In our tests on 21 metals, its reflectance near 633 nm missed the measured one by 4 percentage points in the median, but by 19 to 28 in copper, TiN and AuAl₂, and in an earlier test by 38 in VN."}, "notes": ["The spectrum is that of independent particles, without local fields or spin–orbit coupling. The free electrons' damping isn't calculated, but taken as 0.1 eV. The transitions between bands are smeared by 0.1 eV, and their lifetimes, which would smooth peaks and dips, are left out.", "A reflectance is a flat surface's at normal incidence, and the colour is that of its mirror reflection in daylight. They and ε are means over polarisations. The film is free-standing and has that mean ε, and the sunlight is AM1.5G. The sphere is far smaller than the wavelength, and a value for a range is a mean over photon energy.", "r²SCAN puts the filled d bands of Ag too high, so any transitions from them begin too low, in a true metal by some tenths of an eV.", "The lowest plasmon is taken as the first energy at which ε₁ rises through zero with an ε₂ under 2, or under 5 if that zero is sharp. The strongest peak of energy loss can lie far higher. Over 8 eV ε₁ often grazes zero, so the plasmon can be many eV wide, and another zero could have counted. Its energy hasn't been tested against measurement."], "structure": {"cell": {"a": 4.331, "b": 4.443, "c": 11.023}, "sites": [["Sr", "2a", 0, 0, 0], ["Ag", "2b", 0, 0.5, 0.2516], ["Ga", "2a", 0, 0, 0.6178], ["Ga", "2b", 0, 0.5, 0.748], ["Ge", "2a", 0, 0, 0.3887]], "relaxed_in": "r²SCAN", "starting_structure": "a calculated one from the Alexandria database"}, "values": {"unscreened_plasma_energy_of_free_electrons_eV": 4.46, "least_unscreened_plasma_energy_over_polarisations_eV": 3.52, "polarisation_of_plasmon_and_onset": "along a", "lowest_plasmon_eV": 13.18, "interband_onset_eV": null, "reflectance_percent": {"450 nm": 57, "550 nm": 57, "633 nm": 52, "650 nm": 51}, "permittivity_at_633_nm": {"ε1": 6.4, "ε2": 21}, "interband_ε2": {"0.5 eV": 34, "0.75 eV": 23, "1 eV": 23, "1.25 eV": 19, "1.5 eV": 22, "2 eV": 21, "3 eV": 15, "5 eV": 5.6}, "colour_CIELAB": {"L*": 80, "a*": -5, "b*": -1, "C*": 5}, "sunlight_absorbed_by_an_opaque_piece_percent": 44, "daylight_through_a_10_nm_film_percent": 18, "width_of_hyperbolic_range_eV": 0.0, "absorption_of_a_small_sphere_in_water_um2_per_um3": {"400 to 700 nm": 13, "700 to 1350 nm": 6.7}, "mean_interband_ε2_from_800_to_2500_nm": 23}, "ground_state": {"method": "r²SCAN", "program": "dft", "energy_above_hull_meV_per_atom": 5, "magnetic_order": "none"}, "notes_on_the_results": {"notes": ["The free electrons' plasma energy is 4.46 eV (5.2 along a, 4.5 along b and 3.5 along c). The plasmon is given for light polarised along a, where the crystal conducts best. That polarisation's ε₁ first rises through zero at 1.38 eV, but with an ε₂ of 12 that is too damped to count as a plasmon. The lowest zero that is sharp, or has little loss, is the plasmon at 13.18 eV.", "Up to 8 eV, the mean ε₂ of the transitions between bands has local peaks of 34 at 0.5 eV and 27 at 2.3 eV. For light polarised along a, the ε₂ of the transitions between bands is already over 1 at 0.3 eV, the lowest energy that is looked at, so no onset is given. A clear window, in which it stays under 1 just above the plasmon, is looked for only where the plasmon lies under 5 eV.", "At 633 nm, by axis, ε is 13 + 18i along a, 11 + 17i along b and −5.3 + 28i along c. Depending on the polarisation, it reflects 47% along a, 46% along b and 62% along c, a contrast of 17 points by the unrounded values.", "Between 0.5 and 5 eV, a small sphere of it in water absorbs with its most prominent peak at 1.29 eV, where its cross-section for each volume is 8.2 μm² per μm³ and ε is 0.78 + 11i for the polarisation that absorbs most. By 5 eV that cross-section has risen further, to 95. The sphere's plasmon needs ε₁ near −3.5 and a small ε₂.", "From 0.52 eV to 1.37 eV, ε₁ is negative for one polarisation and positive for another, and that is the widest of several such stretches. But to count as hyperbolic it has to be larger in size than ε₂ in both, and no such range is 0.05 eV wide. Within that stretch it comes nearest at 0.84 eV, where ε is −26 + 21i along a, −16 + 23i along b and 22 + 34i along c."]}, "run_times": {"this_property": ["r²SCAN single point with independent-particle optics (5 atoms, 576 k-points, 71 bands, k·p interpolation between the k-points): 80 s on 4 vCPUs (AMD EPYC)."]}}